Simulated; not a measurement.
{"formula": "CaSn4Te5", "space_group": "I4/mmm", "property": "surface energy and band edges", "of": {"face": "(1 1 2)", "termination": "SnTe, with SnTe at 0.62 Å and CaTe at 1.25 Å beneath it as cut"}, "method": {"name": "r²SCAN+rVV10 on a slab", "program": "dft"}, "notes": ["The cut breaks 9.7 Sn–Te (3.16 to 3.17 Å) and 1.9 Ca–Te (3.17 Å) bonds per nm², for the two new faces together.", "The slab is bare and stoichiometric. A learned potential (PET-OMat) chose its cut and starting positions, from which r²SCAN+rVV10 relaxed it.", "The values leave out spin–orbit coupling.", "The remaining notes are on the crystal's structure and ground state.", "The ground state's two gaps alone don't show whether spin–orbit coupling has inverted the bands.", "With spin–orbit coupling a gap in r²SCAN+rVV10 is usually too narrow, unless the bands are inverted, so it needn't be nearer the real one than the gap without."], "caution": "Some of these results are doubtful; see the notes after them.", "values": {"surface_energy_J_per_m2": null, "ionisation_energy_eV": null, "electron_affinity_eV": null}, "structure": {"cell": {"a": 4.479, "c": 31.822}, "sites": [["Ca", "2a", 0, 0, 0], ["Sn", "4e", 0, 0, 0.2007], ["Sn", "4e", 0, 0, 0.3997], ["Te", "2b", 0, 0, 0.5], ["Te", "4e", 0, 0, 0.1003], ["Te", "4e", 0, 0, 0.3]], "relaxed_in": "r²SCAN+rVV10", "starting_structure": "a calculated one, made by putting other elements into a structure from the Materials Project or the Crystallography Open Database and relaxing it with the learned potential PET-OMat", "slab": {"atoms": 40, "thickness_A": 12.4, "surface_cell": {"a": 6.33, "b": 16.22, "gamma": 90.0}}}, "ground_state": {"method": "r²SCAN+rVV10", "program": "dft", "energy_above_hull_meV_per_atom": 10, "magnetic_order": "none"}, "notes_on_the_results": {"notes": ["More than 3.5 Å below the face, neighbouring atoms move 0.5 Å against each other as the slab relaxes, so it may no longer be a piece of this crystal. So its figures are unreliable, and none is given as a value.", "The remaining notes are on the crystal's structure and ground state.", "In r²SCAN+rVV10, a gap as narrow as this crystal's is often half the real one, or less."], "on_the_method": {"known_error": "None applies, since it gives no value."}}, "run_times": {"this_property": ["The learned potential PET-OMat, first guess at the structure, which DFT may not use (10 atoms): 10 s on 4 vCPUs (AMD EPYC).", "The learned potential PET-OMat, screening and relaxations of candidate slabs, 3 runs (at most 128 atoms): from 44 s (1 face) to 4.9 min (14 faces) on 16 vCPUs (AMD EPYC), summing to 7.2 min.", "r²SCAN+rVV10 relaxation in a fixed cell, 2 runs (cell with vacuum, 4 steps): 32 s (10 atoms, 25 k-points) and 1.7 min (40 atoms, 8 k-points) on 4 vCPUs.", "r²SCAN+rVV10 relaxation in a fixed cell, 5 runs (cell with vacuum): from 8 s (20 atoms, 25 k-points, 3 steps) to 2.8 min (120 atoms, 4 k-points, 6 steps) on 16 vCPUs, summing to 7.6 min.", "r²SCAN+rVV10 single point, 7 runs: from 11 s (10 atoms, 49 k-points, cell with vacuum) to 80 s (40 atoms, 10 k-points, cell with vacuum) on 4 vCPUs, summing to 4.8 min.", "r²SCAN+rVV10 single point, 4 runs (cell with vacuum): from 11 s (40 atoms, 3 k-points) to 2.0 min (120 atoms, 5 k-points) on 16 vCPUs, summing to 3.2 min.", "r²SCAN+rVV10 single point, 3 runs (cell with vacuum): from 4 s (40 atoms, 10 k-points) to 5 s (80 atoms, 5 k-points) on one H100 GPU, summing to 13 s.", "r²SCAN+rVV10 single point with band energies, 3 runs (cell with vacuum): from 12 s (20 atoms, 49 k-points, bands at 23 k-points) to 3.9 min (120 atoms, 5 k-points, bands at 10 k-points) on 16 vCPUs (AMD EPYC), summing to 5.5 min.", "r²SCAN+rVV10 single point with band energies, 2 runs (10 atoms, bands at 1 k-point): 7 s (81 k-points) and 12 s (49 k-points) on 4 vCPUs.", "HSE06 single point with band energies (10 atoms, 49 k-points, bands at 5 k-points): 14 s on 16 vCPUs (AMD EPYC).", "HSE06 single point, 3 runs (cell with vacuum): from 10 s (10 atoms, 16 k-points) to 6.0 min (80 atoms, 3 k-points) on 16 vCPUs (AMD EPYC), summing to 7.5 min.", "Together these used 8.8 vCPU-hours and 13 s of an H100.", "These runs were for 4 cuts of its faces together."]}}